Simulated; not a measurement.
{"material": "amorphous SiO₂/largely crystalline HfO₂ with an oxide layer of 75% Mo and 25% La", "family": "dipole layers between amorphous silica and largely crystalline hafnia", "design": {"dopant": "Mo", "codopant": "La", "share": 25}, "added_cations_1e14_per_cm2": {"La": 1.81, "Mo": 5.44}, "method": "Learned potentials made this structure. NEP89 quenched the two films, and PET-MAD relaxed them, and then, with every mass set to 25 u, melted the middle of the stack at 5000 K, held it at 3200 K for 4.5 ps, cooled it to 1400 K in 9 ps and then to 100 K, and relaxed it. r²SCAN at 500 eV (PAW, Γ point, dipole correction) then relaxed it for up to 12 steps, towards 0.12 eV/Å. Atoms tagged 0 stayed where the potentials put them, and those tagged 2 moved as one body. The undoped stacks' and crystalline oxides' values were calculated beforehand in the DFT code, with the same PAW files. A threshold shift is the vacuum step of a blank, which is the same stack with a layer of HfO₂, less this stack's.", "check_against_measurements": "This method missed its check: for six elements, differences between mean shifts were 0.32 V off, where 0.25 was allowed and predicting no change gives 0.44. That supports a large change's direction, and not its size. The other quantities are unchecked. No measured shift was compared for Mo.", "limits": "There is no silicon channel, gate metal or fixed charge, and the layer was put at the interface by hand. The potentials have no explicit long-range electrostatics. PET-MAD's energies favour large dipoles more than r²SCAN's do, so it probably exaggerates differences between layers. The slab's free faces can set its gap. The melt's height is fixed by an assumed volume for each oxide, which the added thickness mostly repeats.", "note": "This is one small glass. Its step scatters from glass to glass by 0.6 to 1.2 V, depending on the layer, so only the mean of many is a prediction. A state's shares are as the DFT code divides it among the atoms, and another division would give other shares.", "zero_of_the_shifts": "The blank only adds HfO₂ to HfO₂, which should shift nothing, yet its vacuum step lies 0.26 ± 0.05 V from that of the stack with no layer, for an unknown cause. So the zero of these shifts is unsure by about that much, and those from the blank were mostly more negative than the measured ones.", "threshold_shift_of_all_cells_V": {"mean": -0.326, "standard_error": 0.084, "cells": 125, "mean_from_the_stack_with_no_layer": -0.053}, "r2SCAN": {"vacuum_step_hafnia_less_silica_eV": -0.276, "slab_gap_eV": 1.92, "highest_filled_state_shares": {"O": 0.94, "Si": 0.0, "Hf": 0.06, "La": 0.0, "Mo": 0.0}, "lowest_empty_state_shares": {"O": 0.38, "Si": 0.0, "Hf": 0.05, "La": 0.0, "Mo": 0.56}, "threshold_shift_V": -0.458, "largest_force_left_eV_per_angstrom": 0.173, "dopants": {"La": {"effective_coordination_number": 5.7, "oxygen_bond_angstrom": 2.452, "share_of_its_oxygens_on_Si": 0.31, "share_of_its_oxygens_on_Hf": 0.15}, "Mo": {"effective_coordination_number": 4.06, "oxygen_bond_angstrom": 1.797, "share_of_its_oxygens_on_Si": 0.26, "share_of_its_oxygens_on_Hf": 0.44}}, "Si_O_Si_bridges": 42, "oxygens_on_one_Si": 12, "O_O_bonds": 0}, "structure_from_the_learned_potentials": {"cell_angstrom": [10.5, 10.5, 31.0], "elements": "O O Si O O O O O O O Si O O O Si Si O O Si Si O O Si Si O O Si O Si Si O Si Si Si Si Si O Si Si O Si O Si O O O O O Si O O O O O O Si O O O O O O O Si O O Si O O O O O O Hf Hf Hf O O O Hf O O O O O Hf O O O Hf Hf Hf O O O Hf O O O O O Hf O O O O O O O Hf O O O O Hf O Hf O O Hf Hf O O O Hf O O O O O Hf O Hf Hf Hf Hf O Hf O O O Hf O Hf La O O La O Mo O O O Mo O O O O O O Mo O Mo O O O O O Mo O O O Mo", "tags": "10100010110100101111011010000011100011111111101011110000100000100001011122112221211122111112122221211212212122121111121221112222222111121112222111111111111111111111111111111", "positions_angstrom": [[8.623, 8.682, 10.385], [10.096, 2.97, 6.407], [2.176, 0.67, 11.565], [10.276, 7.886, 8.53], [8.275, 9.634, 7.887], [0.673, 5.413, 7.649], [8.49, 4.999, 10.633], [6.567, 9.819, 5.742], [1.02, 6.238, 10.073], [1.202, 1.048, 12.784], [7.968, 6.648, 6.756], [5.956, 6.126, 13.315], [10.433, 0.871, 7.952], [6.603, 4.826, 8.748], [6.282, 7.326, 12.232], [10.237, 1.318, 6.397], [5.044, 3.565, 13.656], [0.379, 3.896, 11.113], [8.567, 1.446, 12.49], [1.578, 4.974, 10.907], [8.426, 7.992, 5.9], [2.988, 2.029, 11.239], [6.285, 4.536, 13.062], [3.906, 7.888, 8.306], [2.338, 7.854, 11.788], [9.047, 0.356, 5.773], [1.273, 0.52, 8.783], [5.052, 3.951, 6.927], [8.095, 9.594, 6.274], [8.754, 8.41, 8.839], [6.191, 4.264, 11.448], [3.664, 8.632, 11.388], [2.997, 2.75, 9.802], [2.573, 0.771, 6.243], [4.541, 2.48, 7.377], [5.128, 10.182, 6.407], [3.375, 10.15, 11.835], [0.565, 1.794, 14.086], [8.897, 8.838, 11.968], [7.609, 8.134, 12.686], [6.912, 5.197, 10.305], [4.968, 8.249, 12.298], [6.064, 5.527, 18.694], [2.805, 4.334, 10.067], [7.422, 5.53, 19.633], [2.347, 10.496, 7.678], [7.58, 4.035, 13.844], [4.578, 6.407, 8.157], [9.437, 3.698, 10.422], [9.434, 1.824, 13.808], [6.472, 6.702, 10.748], [8.793, 2.39, 11.183], [7.896, 7.128, 8.325], [5.435, 1.147, 7.089], [3.135, 2.264, 6.581], [9.962, 4.317, 7.369], [4.51, 0.786, 14.04], [4.354, 2.448, 8.984], [2.32, 7.533, 8.067], [6.473, 6.124, 6.399], [8.878, 5.3, 6.646], [1.109, 0.936, 5.562], [4.053, 8.473, 9.817], [0.96, 6.769, 8.543], [9.624, 3.639, 8.816], [4.681, 8.892, 7.292], [5.628, 5.337, 7.55], [1.753, 2.104, 9.017], [3.78, 10.468, 5.483], [8.894, 10.426, 12.164], [0.812, 3.278, 14.577], [1.296, 10.474, 10.306], [5.727, 5.621, 23.506], [6.981, 2.119, 25.088], [0.692, 2.102, 21.404], [8.582, 0.297, 20.067], [8.45, 5.623, 23.693], [5.727, 2.12, 23.505], [5.689, 0.37, 25.462], [3.379, 7.374, 20.138], [5.688, 7.376, 25.462], [9.803, 0.412, 21.826], [4.78, 9.063, 19.682], [8.848, 3.747, 18.11], [0.435, 3.872, 25.454], [9.566, 7.371, 23.98], [6.1, 6.761, 17.619], [9.893, 7.319, 21.804], [6.115, 1.995, 15.932], [3.217, 0.348, 20.043], [6.027, 9.888, 18.224], [6.984, 9.118, 25.088], [7.267, 7.528, 21.587], [3.202, 2.122, 23.702], [5.73, 9.116, 23.504], [9.564, 3.871, 23.98], [0.435, 0.371, 25.455], [9.854, 5.53, 19.914], [8.451, 9.12, 23.694], [4.608, 3.664, 21.873], [1.725, 0.458, 18.03], [4.314, 7.374, 23.992], [6.268, 8.942, 16.472], [8.131, 7.37, 25.51], [2.876, 3.872, 25.514], [4.46, 7.632, 21.801], [5.688, 3.874, 25.463], [2.252, 2.167, 20.012], [8.129, 3.871, 25.506], [1.726, 9.12, 25.087], [7.35, 9.003, 19.522], [0.434, 7.371, 25.455], [0.997, 0.762, 15.314], [9.82, 3.843, 21.743], [5.86, 2.074, 21.437], [4.786, 2.334, 19.721], [3.366, 3.886, 20.321], [0.478, 5.615, 23.498], [8.883, 9.107, 16.21], [1.728, 5.619, 25.086], [6.983, 5.621, 25.087], [2.181, 5.563, 19.716], [4.516, 0.433, 21.684], [9.81, 9.138, 19.949], [9.565, 0.372, 23.982], [3.199, 9.124, 23.702], [2.875, 0.372, 25.517], [3.2, 5.623, 23.7], [0.474, 2.119, 23.5], [8.131, 0.37, 25.509], [4.316, 0.372, 23.993], [1.8, 0.338, 21.581], [8.594, 7.337, 20.169], [0.752, 9.085, 21.386], [5.996, 8.952, 21.422], [4.316, 3.874, 23.99], [1.862, 3.918, 21.707], [4.877, 2.53, 17.667], [0.854, 5.26, 17.052], [0.476, 9.117, 23.5], [8.448, 2.12, 23.693], [1.728, 2.121, 25.086], [2.874, 7.372, 25.515], [0.741, 5.596, 21.431], [9.432, 4.43, 15.272], [9.755, 2.109, 19.862], [8.829, 7.158, 18.055], [4.404, 7.518, 15.832], [3.21, 9.544, 16.03], [1.158, 7.027, 13.109], [10.405, 6.021, 13.846], [2.09, 7.504, 14.467], [1.872, 7.292, 21.547], [7.932, 7.773, 16.663], [10.312, 8.258, 12.489], [3.264, 3.79, 18.153], [7.197, 0.906, 18.59], [3.045, 7.149, 17.851], [3.398, 2.049, 16.218], [3.433, 5.361, 16.047], [5.707, 1.935, 14.21], [8.089, 6.543, 15.428], [8.819, 3.912, 19.815], [6.009, 4.13, 17.868], [7.398, 3.107, 20.594], [6.992, 1.421, 12.998], [4.349, 0.526, 18.056], [1.979, 5.458, 12.392], [2.497, 5.409, 17.54], [7.086, 0.348, 21.4], [4.72, 5.664, 19.633], [2.242, 9.078, 19.884], [2.425, 0.558, 16.465]]}, "structure_after_r2SCAN": {"cell_angstrom": [10.5, 10.5, 31.0], "elements": "O O Si O O O O O O O Si O O O Si Si O O Si Si O O Si Si O O Si O Si Si O Si Si Si Si Si O Si Si O Si O Si O O O O O Si O O O O O O Si O O O O O O O Si O O Si O O O O O O Hf Hf Hf O O O Hf O O O O O Hf O O O Hf Hf Hf O O O Hf O O O O O Hf O O O O O O O Hf O O O O Hf O Hf O O Hf Hf O O O Hf O O O O O Hf O Hf Hf Hf Hf O Hf O O O Hf O Hf La O O La O Mo O O O Mo O O O O O O Mo O Mo O O O O O Mo O O O Mo", "tags": "10100010110100101111011010000011100011111111101011110000100000100001011122112221211122111112122221211212212122121111121221112222222111121112222111111111111111111111111111111", "positions_angstrom": [[8.583, 8.698, 10.373], [10.096, 2.97, 6.407], [2.133, 0.61, 11.55], [10.276, 7.886, 8.53], [8.275, 9.634, 7.887], [0.673, 5.413, 7.649], [8.466, 4.941, 10.662], [6.567, 9.819, 5.742], [1.014, 6.185, 10.06], [1.102, 1.158, 12.639], [7.968, 6.648, 6.756], [5.894, 6.133, 13.245], [10.433, 0.871, 7.952], [6.603, 4.826, 8.748], [6.311, 7.339, 12.189], [10.237, 1.318, 6.397], [4.881, 3.588, 13.516], [0.359, 3.842, 11.097], [8.554, 1.394, 12.454], [1.554, 4.929, 10.93], [8.426, 7.992, 5.9], [3.087, 1.869, 11.2], [6.143, 4.528, 12.974], [3.906, 7.888, 8.306], [2.477, 7.586, 11.768], [9.047, 0.356, 5.773], [1.273, 0.52, 8.783], [5.052, 3.951, 6.927], [8.095, 9.594, 6.274], [8.754, 8.41, 8.839], [6.087, 4.284, 11.36], [3.656, 8.562, 11.393], [3.013, 2.704, 9.834], [2.573, 0.771, 6.243], [4.541, 2.48, 7.377], [5.128, 10.182, 6.407], [3.193, 9.998, 11.955], [0.534, 1.778, 14.031], [8.932, 8.805, 11.947], [7.663, 8.078, 12.689], [6.909, 5.197, 10.29], [5.04, 8.318, 12.249], [5.835, 5.677, 18.371], [2.815, 4.273, 10.157], [7.255, 5.684, 19.198], [2.347, 10.496, 7.678], [7.385, 3.904, 13.746], [4.578, 6.407, 8.157], [9.422, 3.649, 10.416], [9.386, 1.819, 13.786], [6.514, 6.717, 10.713], [8.789, 2.322, 11.135], [7.896, 7.128, 8.325], [5.435, 1.147, 7.089], [3.135, 2.264, 6.581], [9.962, 4.317, 7.369], [4.49, 0.83, 13.848], [4.354, 2.448, 8.984], [2.32, 7.533, 8.067], [6.473, 6.124, 6.399], [8.878, 5.3, 6.646], [1.109, 0.936, 5.562], [4.047, 8.505, 9.807], [0.96, 6.769, 8.543], [9.624, 3.639, 8.816], [4.681, 8.892, 7.292], [5.628, 5.337, 7.55], [1.749, 2.096, 9.044], [3.78, 10.468, 5.483], [8.962, 10.379, 12.191], [0.755, 3.231, 14.605], [1.286, 10.42, 10.273], [5.538, 5.695, 23.17], [6.792, 2.193, 24.751], [0.536, 2.162, 21.072], [8.403, 0.369, 19.77], [8.261, 5.698, 23.357], [5.538, 2.194, 23.169], [5.5, 0.445, 25.126], [3.198, 7.419, 19.826], [5.499, 7.45, 25.126], [9.632, 0.505, 21.499], [4.588, 9.149, 19.338], [8.7, 3.808, 17.757], [0.246, 3.946, 25.118], [9.377, 7.446, 23.644], [5.722, 7.001, 17.417], [9.706, 7.383, 21.45], [6.082, 2.039, 15.733], [3.036, 0.359, 19.701], [5.929, 9.85, 17.852], [6.795, 9.192, 24.751], [7.087, 7.596, 21.272], [3.013, 2.196, 23.366], [5.541, 9.191, 23.168], [9.375, 3.946, 23.643], [0.246, 0.445, 25.119], [9.654, 5.612, 19.542], [8.262, 9.195, 23.358], [4.406, 3.722, 21.548], [1.766, 0.411, 17.766], [4.125, 7.448, 23.656], [6.546, 9.058, 16.051], [7.942, 7.444, 25.174], [2.687, 3.946, 25.178], [4.286, 7.716, 21.463], [5.499, 3.948, 25.126], [2.099, 2.211, 19.693], [7.94, 3.946, 25.17], [1.537, 9.195, 24.751], [7.143, 9.101, 19.299], [0.245, 7.446, 25.119], [1.083, 0.652, 15.113], [9.615, 3.922, 21.363], [5.672, 2.155, 21.115], [4.659, 2.447, 19.373], [3.176, 3.947, 20.0], [0.288, 5.69, 23.162], [9.306, 8.765, 15.185], [1.539, 5.694, 24.75], [6.794, 5.696, 24.751], [1.979, 5.62, 19.402], [4.344, 0.517, 21.344], [9.627, 9.233, 19.641], [9.376, 0.447, 23.645], [3.01, 9.198, 23.366], [2.686, 0.446, 25.181], [3.011, 5.697, 23.364], [0.285, 2.194, 23.164], [7.942, 0.444, 25.173], [4.126, 0.447, 23.657], [1.628, 0.386, 21.234], [8.384, 7.422, 19.832], [0.572, 9.132, 21.064], [5.816, 9.039, 21.094], [4.127, 3.948, 23.654], [1.654, 3.976, 21.376], [4.762, 2.646, 17.362], [0.642, 5.334, 16.772], [0.287, 9.191, 23.164], [8.258, 2.195, 23.357], [1.539, 2.195, 24.75], [2.685, 7.446, 25.179], [0.547, 5.668, 21.086], [9.301, 4.321, 15.22], [9.578, 2.194, 19.525], [8.722, 7.656, 17.665], [4.395, 7.404, 15.543], [3.435, 9.531, 15.795], [1.114, 6.969, 13.103], [10.345, 6.027, 13.87], [2.004, 7.562, 14.438], [1.699, 7.338, 21.247], [8.104, 7.939, 16.051], [10.37, 8.188, 12.32], [3.086, 3.856, 17.834], [7.07, 0.886, 18.224], [2.869, 7.163, 17.534], [3.332, 2.094, 15.918], [3.231, 5.369, 15.702], [5.683, 1.987, 14.015], [7.881, 6.355, 15.312], [8.656, 3.974, 19.478], [5.797, 4.332, 17.453], [7.192, 3.247, 20.22], [6.967, 1.344, 12.852], [4.305, 0.598, 17.698], [1.875, 5.345, 12.452], [2.308, 5.456, 17.206], [6.914, 0.468, 21.095], [4.529, 5.693, 19.371], [2.047, 9.098, 19.578], [2.552, 0.505, 16.233]]}, "run_times": ["melt and quench of 2 cells with the learned potential PET-MAD, 64 runs (173 atoms): 2,351 to 5,609 s each on 4 vCPUs (AMD EPYC, Intel Xeon).", "r²SCAN relaxation, 127 runs (173 atoms): 161 to 933 s each on 16 vCPUs (AMD EPYC, Intel Xeon).", "HSE06 single point, 4 runs (173 atoms): 524 to 1,061 s each on 16 vCPUs (AMD EPYC, Intel Xeon)."]}